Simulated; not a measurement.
{"formula": "La2PtGa", "space_group": "P2_1/m", "property": "orbital make-up of the electronic states", "method": {"name": "r²SCAN, with Löwdin's projections of the states", "program": "our DFT code", "known_error": "In our tests on 61 crystals, our DFT code and VASP agreed within 0.05 eV on a centre and 1 point on a share nine times in ten, but another choice of orbitals often changes a share by 10 to 60% of itself, and typically moves a centre by 0.1 eV, or by 0.3 for an early metal's d and 0.7 for a metal's p."}, "notes": ["Our DFT code projects the states on free atoms' orbitals, made orthogonal by Löwdin's method, and our own script averages over energy, so counts and shares are approximate.", "A shell's centre is the mean energy of the middle 80% of its filled states, over all its element's atoms, and its marks are the means around their 10% and 90% points. Its count includes its share of the bonds, so a formally empty shell has one too.", "Energies are from the Fermi level, and states are counted down to −12 eV, or −17 for La 5d, Ga 4s and Ga 4p. A shell may have gaps between its marks, so its centre is a mean and needn't be a level. Weight in a distant band can pull a mark far out, and the centre too.", "Densities of states are of both spins, and are converged to about 5%, except beside narrow peaks and in dips. Those at the Fermi level are averaged over about 0.1 eV, so beside a steep edge they take in its tail.", "The rest of the states lies in shells that aren't named, such as most elements' outer s, or in no orbital, as between the atoms. Most metals' empty p shells aren't projected on, so their neighbours' counts and shares take in part of that weight.", "The d shell of La is wide enough to take in part of the neighbours' states, so its weight in the filled states and at the Fermi level can be too high.", "The f shell of La is empty in the free atom, so its count is mixed in from other states, and its weight in the filled states and at the Fermi level depends much on the projection.", "These states are calculated without spin–orbit coupling, which would split Pt 5d."], "structure": {"cell": {"a": 6.139, "b": 4.42, "c": 8.486, "beta": 111.26}, "sites": [["La", "2e", 0.1827, 0.25, 0.4117], ["La", "2e", 0.7185, 0.25, 0.9447], ["Pt", "2e", 0.1382, 0.25, 0.7914], ["Ga", "2e", 0.6315, 0.25, 0.2925]], "relaxed_in": "r²SCAN", "starting_structure": "a calculated one from the Alexandria database"}, "values": {"filled_shells": {"La 5d": {"electrons_per_atom": 2.1, "centre_eV": -2.05, "lower_mark_eV": -5.1, "upper_mark_eV": -0.3}, "La 4f": {"electrons_per_atom": 0.2, "centre_eV": -1.76, "lower_mark_eV": -3.9, "upper_mark_eV": -0.2}, "Pt 5d": {"electrons_per_atom": 8.9, "centre_eV": -3.42, "lower_mark_eV": -3.9, "upper_mark_eV": -2.7}, "Ga 4s": {"electrons_per_atom": 1.2, "centre_eV": -5.94, "lower_mark_eV": -6.8, "upper_mark_eV": -2.5}, "Ga 4p": {"electrons_per_atom": 2.1, "centre_eV": -1.53, "lower_mark_eV": -4.0, "upper_mark_eV": -0.2}}, "states_at_the_fermi_level_per_eV_per_atom": 0.78, "mean_states_per_eV_per_atom_in_ranges_from_the_fermi_level": {"−1.5 to 0 eV": 0.75, "−0.3 to 0 eV": 0.87, "0 to 0.3 eV": 0.79, "0 to 1.5 eV": 0.99}, "shares_at_the_fermi_level_percent": {"La 5d": 44, "Ga 4p": 33, "La 4f": 7, "Pt 5d": 5, "Ga 4s": 1, "the rest": 10}, "states_at_the_fermi_level_per_eV_per_atom_of_its_element": {"La 5d": 0.68, "La 4f": 0.11, "Pt 5d": 0.16, "Ga 4s": 0.034, "Ga 4p": 1.03}}, "ground_state": {"method": "r²SCAN", "program": "our DFT code", "energy_above_hull_meV_per_atom": 54, "magnetic_order": "none"}, "notes_on_the_results": {"notes": ["Within 1.5 eV of the Fermi level the density of states, per eV and atom and averaged over about 0.1 eV, is highest (1.24) at +1.20 eV. Within 1.5 eV of the Fermi level it is lowest (0.35) at the lower end of that range."]}, "run_times": {"this_property": ["Our DFT code, r²SCAN single point with density of states (8 atoms, 240 k-points, 1,620-point k-mesh for the density of states): 46 s on 16 vCPUs (AMD EPYC)."]}}